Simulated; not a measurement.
{"material": "amorphous Ti₅₅Hf₂₇Al₁₈ oxide", "nominal_atomic_percent": {"Al": 6.19, "Hf": 9.28, "O": 65.64, "Ti": 18.9}, "how_its_cells_were_made": "The learned potential PET-MAD-S 1.6 cooled 6 melts of about 98 atoms (starting temperature 3700 to 4300 K) at 82 to 95 K/ps, with its pressure corrected to DFT's, to 45% of their starting temperature, and then to 300 K in a few ps. VASP, in r²SCAN+rVV10 without spin, then relaxed each glass's atoms and volume at 0 K. Springs kept the hot anions from pairing. So fast a quench leaves more disorder than a real glass has, and the composition may really crystallise or unmix.", "cells": 6, "density": {"method": "The volume that VASP's r²SCAN+rVV10 gave after the learned potential's quench.", "known_error": "It was 4% from the measured density (root mean square) in 45 oxide glasses and dense films.", "g_per_cm3": 5.5}, "thermal_conductivity": {"method": "Calculated by the harmonic theory of Allen and Feldman, in r²SCAN+rVV10 without spin, by our plane-wave PAW DFT code. That relaxed each cell's atoms again at its volume, to 0.003 eV/Å, and found its force constants by perturbation theory, at 500 eV and Γ. They were interpolated to 4×4×4 wavevectors, with the long-ranged forces of the Born charges. A mode's diffusivity sums its couplings to the others by the heat flux, and we gave that sum's delta function a Gaussian's standard deviation of 1.2 to 1.3 meV, which is four spacings of the lower half of the modes. The modes have Bose–Einstein statistics, and the structure is frozen at every temperature. Anharmonicity, the long free paths of sound waves, any electrons' heat and a film's interfaces are left out.", "known_error": "It usually reads low, and it failed its check on films. For about 55 bulk oxide glasses at room temperature, it gave a median 0.8 of the measured value, and 0.65 to 1.1 for eight in ten. About a quarter of those were measured as diffusivities, which we multiplied by our own heat capacities. For 19 oxide and nitride films the median was 0.8 too, but that range was 0.5 to 1.6, and it predicted the changes between one laboratory's films no better than assuming none. In–Zn and In–Ga–Zn oxides read 0.45 to 0.75, and no oxide of Hf or Zr could be checked. Other temperatures are nearly unchecked, and the cold values can be much lower still, as Si₃N₄'s was at 100 K.", "numerical_tests": "In tests on three to fourteen oxide cells each, other k-points, a higher cutoff or HSE06 moved the value at 300 K by under 2%. Twice the atoms moved Al₂O₃'s by 2%, and SiO₂'s by −1 ± 8%. VASP's force constants, with our own sum, agreed within 3% in two cells.", "cautions": ["Some of these results are doubtful; see the notes after them."], "at_300_k_w_per_m_k": 1.02, "its_standard_error_over_the_cells": 0.02, "by_cell_at_300_k_w_per_m_k": {"1": 0.972, "2": 1.06, "3": 0.954, "4": 1.07, "5": 1.02, "6": 1.03}, "thermal_diffusivity_at_300_k_mm2_per_s": 0.39, "by_temperature_w_per_m_k": {"100 K": 0.428, "150 K": 0.643, "200 K": 0.807, "250 K": 0.929, "300 K": 1.02, "400 K": 1.13, "500 K": 1.19, "600 K": 1.23}, "notes_on_the_results": {"cautions": ["In cell 4, some interpolated modes away from Γ are imaginary, and are left out."]}}, "minimum_thermal_conductivity": {"method": "Cahill and Pohl's formula, for comparison, with the speeds of sound from Voigt's averages of VASP's r²SCAN+rVV10 elastic constants. For those a learned potential proposed how the ions follow a strain.", "known_error": "For about 75 oxides and nitrides, the value at 300 K was a median 1.0 times the measured one, and 0.7 to 1.6 for eight in ten. Such cells' Young's moduli average about a fifth under the measured ones, so the speeds are probably a tenth low.", "longitudinal_and_transverse_speeds_km_per_s": [5.74, 3.09], "at_300_k_w_per_m_k": 1.1, "at_high_temperature_w_per_m_k": 1.3}, "thermodynamics": {"method": "Our harmonic sums over the same r²SCAN+rVV10 modes of our DFT code, at constant volume.", "known_error": "They weren't checked against measurements. They leave out anharmonicity, expansion, the glass transition and the configurational entropy.", "heat_capacity_j_per_g_k": {"100 K": 0.17, "150 K": 0.274, "200 K": 0.359, "250 K": 0.425, "300 K": 0.474, "400 K": 0.538, "500 K": 0.575, "600 K": 0.598}, "vibrational_entropy_at_300_k_j_per_k_and_mole_of_atoms": 17.1, "zero_point_energy_mev_per_atom": 75.9}, "vibrations": {"method": "Our sums over the same harmonic r²SCAN+rVV10 modes and Allen–Feldman diffusivities of our DFT code, with the cells pooled. A participation ratio is 1 where all atoms share a mode's energy equally.", "known_error": "They weren't checked against measurements. In four cells of various glasses, VASP's wavenumbers agreed within about 5 cm⁻¹ (root mean square). So small a cell describes the lowest band poorly, and overstates a localised mode's participation ratio.", "columns": ["per cent of the modes", "their mean diffusivity in mm²/s", "per cent of the conductivity at 300 K", "their mean participation ratio at Γ", "per cent of the infrared intensity at Γ, by the Born charges of every cell"], "by_wavenumber_per_cm": {"0 to 50": [0.9, 1.227, 4.1, 0.12, 0.1], "50 to 100": [4.9, 0.551, 9.6, 0.18, 0.5], "100 to 150": [7.2, 0.422, 10.6, 0.26, 1.2], "150 to 200": [7.7, 0.403, 10.5, 0.4, 3.1], "200 to 250": [8.2, 0.404, 10.7, 0.45, 5.5], "250 to 300": [8.2, 0.406, 10.4, 0.45, 7.5], "300 to 350": [7.8, 0.387, 8.9, 0.45, 9.0], "350 to 400": [7.6, 0.373, 7.8, 0.44, 9.2], "400 to 450": [7.3, 0.351, 6.6, 0.43, 11.3], "450 to 500": [7.0, 0.322, 5.3, 0.38, 10.7], "500 to 550": [6.4, 0.305, 4.2, 0.36, 8.6], "550 to 600": [5.3, 0.287, 3.0, 0.34, 9.9], "600 to 650": [4.8, 0.283, 2.4, 0.32, 7.0], "650 to 700": [3.7, 0.296, 1.7, 0.31, 5.1], "700 to 750": [3.4, 0.327, 1.6, 0.29, 3.7], "750 to 800": [3.3, 0.313, 1.3, 0.26, 2.1], "800 to 850": [3.0, 0.278, 0.9, 0.21, 2.4], "850 to 900": [1.9, 0.213, 0.4, 0.14, 1.6], "900 to 950": [0.9, 0.155, 0.1, 0.07, 0.9], "950 to 1000": [0.4, 0.066, 0.0, 0.03, 0.7]}}, "dielectric_response": {"method": "Perturbation theory in r²SCAN+rVV10 by our DFT code, on a shifted 2×2×2 mesh, with the ions' part from the harmonic modes at Γ. One soft mode can dominate that part in a cell, so these are medians over every cell.", "known_error": "These weren't themselves checked against measurements. In 356 oxide cells both constants were a median 2% above those of a method in VASP, whose static constant erred by about 25% against measured oxides. That one was 1.6 to 1.8 times too high for five of nine films with much La or Zr, and only 0.4 to 0.6 of the four highest measured constants, those of Nb₂O₅, SrTa₂O₆, LaLuO₃ and a bismuth borate.", "electronic_dielectric_constant": 4.76, "static_dielectric_constant": 21.6, "mean_born_charges_e": {"Al": 3.18, "Hf": 5.21, "O": -2.45, "Ti": 4.89}}, "run_times": ["r²SCAN+rVV10 relaxation, perturbation theory with a field and Allen–Feldman sums in our DFT code, 6 runs (96 to 102 atoms): 415 to 720 s each on 16 vCPUs (AMD EPYC)."]}